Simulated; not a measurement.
{"film": "amorphous In₂O₃", "defect": "a proton", "series": "Protons in whole cells of amorphous In–Ga–Zn oxides, from film to film", "method": "Plane-wave PAW DFT in our DFT code, at the one k-point (¼, ¼, ¼) and at the film's own fixed lattice. r²SCAN found the structures, with the middle of a smooth cutoff at 330 eV in the searches and then at 540 eV. HSE06, DD-PBE0 and HISS are single points at those structures, at 510 eV. DD-PBE0 has 1/ε∞ = 0.243 of exact exchange, by the film's calculated ε∞, and HISS is a double range-separated hybrid. An even number of electrons was relaxed without spin, and then tested for a lower magnetic state in r²SCAN, but not in the hybrids. \"HSE06, relaxed\" has each structure converged again in HSE06. The search alone was at the k-point (½, ½, ½). A site is named by the metals about its O in the perfect film. The proton was relaxed from three starts on every O, and from more on the lower ones, with no anneal of the film. The hydride was relaxed in holes throughout the cell, and again about the lowest. A minimum or a hop wasn't kept if its atoms that move over 0.5 Å are 20 or more, and form a chain across the cell, and so join their own images. A glass can relax for good when it's disturbed. So at low or limiting minima the defect was undone and the film relaxed, and any gain of over 0.05 eV was added back there, and at each minimum that is nearer to that film than to the first. That test can miss a gain, so a low site may still owe some of its depth to one. It can also find a gain that a form hadn't taken, which puts that form too high. At −1, H was also searched throughout the cell as a hydroxyl beside two electrons that metals trap, mostly by drawing two metals together as the O between them made way. That search was at (¼, ¼, ¼), and passed over any form whose undoing left the glass itself lower. Each such form has its own correction for images. It had no hops, so how fast it arises is unknown. Hops between those minima were then tried in rounds, the likeliest to carry the flow first, by nudged elastic bands or from guessed saddles, and each saddle was converged and relaxed down both sides. It gets the lesser of their gains, and lies no lower than either. A converged elastic band also joins its own ends, at its top, and a low one that failed to was run longer, with twice the images. A band can step over a narrow saddle or a gain, or pass through a minimum or a hop that spans the cell, and so may join its ends too low. The search paired only minima whose O lie within 3.5 Å in the perfect film, and tried at most two hops between two O. But the film can shift two O together, so a last stage also allowed pairs whose O lie further apart, and any hop that was guessed to be low. It tried those that were likely to lower the way across, in up to six rounds. The long-range barrier is the top of the lowest way that was found from a site to its own periodic image, over the cell's lowest site, without the zero-point energy. The diffusivity D is that of one defect in equilibrium on the whole periodic network, as the mean of three axes. The search aims at the lowest way in any direction, so D is often that of one channel, which repeats from cell to cell. Rates are from harmonic transition-state theory with quantum modes and no thermal expansion, times Skodje and Truhlar's tunnelling factor for a parabolic barrier. A prefactor is one saddle's rate divided by exp(−barrier/kT), so it includes the zero-point energy, which the barrier leaves out. Every method's rate has r²SCAN's prefactor, in which any other mode within 15 cm⁻¹ of zero counts as 15. The modes are the whole cell's, at the search's settings. A site's share of the time includes its vibrations' free energy, and a rate from the lowest site counts only for that site's share. Only the sites and saddles that matter most were converged at 540 eV, and have their own hybrids and modes. The rest keep the search's energies, moved as those moved on average, though a hybrid can reorder them by a few tenths of an eV. A linear fit of ours, of the hybrids' energies to interatomic distances, then picked any further minima of charge +1 that a hybrid might put under the lowest, and up to three of those were converged too. One was passed over if it lay in another relaxed film, or if its own or a neighbour's undoing showed a gain in r²SCAN, or by that fit one of over half its depth in a hybrid. No value is the fit's. It also picked saddles to converge, where their assumed heights made a hybrid's way across seem too low or too high. A step's free energy is never taken as lower than that of either end. Where unconverged minima more than halved D in that way, the weightiest were converged too. A missed hop would make D too low, and a missed deeper site too high. A real film also has rarer and deeper sites than one cell, and other defects that trap, so fewer defects should move more slowly there. A formation energy has the Fermi level at the same method's conduction edge, with the atoms at rest, counts O from ½O₂ and H from ½H₂, and has Kumagai and Oba's correction for a charge's images, as the mean over the cell's converged structures at that charge. The level is the Fermi level at which the lowest forms that were found at the two charges tie, wherever they lie in the cell. It's counted from that edge, so one in the gap is negative. D at the edge is for the Fermi level at the conduction edge, if the proton freely becomes the cell's lowest hydride or, where that was searched, its lowest hydroxyl beside two trapped electrons, which are assumed not to move. It counts H's own three modes in each. A hydride can in fact hop, which may raise it by several decades where the (+1/−1) level is in the gap, while a lower form at −1 would lower it. In, Ga and Zn count as bonded to O within 2.65, 2.35 and 2.5 Å, and to H within 2.45, 2.2 and 2.25. A bond to O is broken or made if it passes that by 0.15 Å on both sides.", "film's_making": "The film is modelled by 7 cubic, periodic and stoichiometric cells of 180 atoms, with no surface and no hydrogen of their own. A learned potential cooled each from a melt, at 30 K/ps from 1,900 to 700 K, at no pressure. Most compositions were cooled more slowly, but those like this one then tend to crystallise. 5 more of this film's cells were dropped for beginning to crystallise. r²SCAN relaxed the cells to zero pressure, though a cube keeps a shear stress of about 1 GPa, and aged them: it put a vacancy (neutral, and +2) or a proton at each O, or a hydride beside each metal atom, relaxed, undid that and relaxed again, and kept any form that was over 0.04 eV lower with no O–O or metal–metal bond. A wider search can still find lower ones. A sputtered or ALD film isn't made so, and its structure may differ.", "known_errors": "In six cells of different compositions, r²SCAN's search went on with more starts at every O and about 70% more hops, but within its limits on which minima it pairs. That moved the barrier by at most 0.04 eV (3%), and D at 300 °C by at most 0.4 of a decade. An anneal by a learned potential, of 32 ps at up to 900 K, then led to a deeper site in two, by 0.12 and 0.18 eV (9 and 15% of the barrier, and about a decade in D), or in all six, by up to 0.5, if changes that span the cell count. In 14 cells the lowest site and the two weightiest saddles were converged again in a cell eight times as large, in r²SCAN at the lower cutoff and with no new search. The heights of 27 saddles moved by 0.12 eV (root mean square; 9% of the mean barrier), and by up to 0.3, while 1 didn't converge. None of those cells was of lowered density. Some of a site's depth in a hybrid may be a gain of the film's that r²SCAN lacks. The remaining tests were of single hops in such films. At the full cutoff and with opposite finite differences, 12 hops' r²SCAN prefactors moved by 0.08 of a decade (root mean square; 20%), but the harmonic approximation itself wasn't tested. At the same structures, 31 r²SCAN barriers differed in VASP by 0.05 eV (root mean square; 6%). Against the RPA at the same structures, 36 barriers of defects with H were on average 12% lower in r²SCAN, and 7 to 8% in HSE06 and DD-PBE0, while HISS's scattered by 12%. For 24 of bare vacancies, the root mean square difference was 5% in HSE06 and DD-PBE0, 10% in r²SCAN and 14% in HISS.", "lab_check": "For H⁺ in crystalline In₂O₃, HSE06's diffusivity at 450 °C was 6 times the measured one, within our bar of 30 times, but its activation energy was 44% (0.21 eV) too high, which misses our bar of 25%. In amorphous InGaZnO₄, HSE06's diffusivity (a geometric mean of eight cells) was off from four measured ones by a factor of 12 (from the logarithms' root mean square), within the bar of 30, being about 12 times too low at 100 °C and 19 times too high at 400. Its activation energy was 54% (0.44 eV) over the slope through those four, which misses the bar of 25%, and the other methods' were 46 to 68% over. The search was widened after the first comparison, in which HSE06 had a factor of 14 and 61%. The four are from one study, by way of a later paper's figure, of films rich in H whose ratio we took to be 1:1:1, and don't lie on one line: deuterium's slope up to 200 °C is 0.89 eV, and H's from 300 °C is 1.29. In crystalline ZnO, where we set no bar as measured slopes disagree, HSE06's diffusivity at 300 °C was about 85 times two measured ones, which traps may lower. Models of films' anneals and transistors' drift that were built on like calculations have missed their tests against measurements.", "cell": {"name": "cell 1", "atoms": "In72 O108", "side_Å": 13.46, "film's_density_g/cm³": 6.77, "defects_per_cm³": "4e+20"}, "search": "480 relaxations and 381 tried hops (21 of them in the last stage) gave 421 minima and 258 saddles that were kept. Of those, 7 sites and 19 tops were converged at 540 eV and kept, which in r²SCAN at 300 °C have 93% of the defect's time and 70% of the resistance. The main ones are given.", "lowest_sites": [{"site": "O 126 (In3)", "hydrogen": [{"nearest_O_Å": 0.987, "next_O_Å": 1.82, "between_those_O_Å": 2.63, "nearest_O's_metals": "In at 2.24 Å (5 O), In at 2.35 Å (6 O), In at 2.39 Å (6 O)", "Bader_charge_e": 0.6}], "film's_change": {"furthest_move": "In by 1.04 Å", "move_over_0.5_Å": "3 In and 9 O", "bonds_broken": "5 In–O", "bonds_made": "9 In–O"}, "over_the_lowest_eV": {"r²SCAN": 0.0, "HSE06": 0.0, "DD-PBE0": 0.0, "HISS": 0.07, "HSE06, relaxed": 0.0}, "share_of_the_defect's_time_in_r²SCAN": {"100 °C": "87%", "400 °C": "50%"}}, {"site": "O 126 (In3)", "hydrogen": [{"nearest_O_Å": 0.989, "next_O_Å": 1.8, "between_those_O_Å": 2.61, "nearest_O's_metals": "In at 2.25 Å (5 O), In at 2.32 Å (6 O), In at 2.35 Å (6 O)", "Bader_charge_e": 0.61}], "film's_change": {"furthest_move": "In by 1.00 Å", "move_over_0.5_Å": "2 In and 8 O", "bonds_broken": "5 In–O", "bonds_made": "9 In–O"}, "over_the_lowest_eV": {"r²SCAN": 0.06, "HSE06": 0.0, "DD-PBE0": 0.0, "HISS": 0.01, "HSE06, relaxed": 0.0}, "share_of_the_defect's_time_in_r²SCAN": {"100 °C": "4%", "400 °C": "7%"}}, {"site": "O 156 (In4)", "hydrogen": [{"nearest_O_Å": 0.976, "next_O_Å": 2.12, "between_those_O_Å": 3.1, "nearest_O's_metals": "In at 2.21 Å (6 O), In at 2.25 Å (6 O), In at 2.42 Å (6 O)", "Bader_charge_e": 0.6}], "film's_change": {"furthest_move": "In by 1.54 Å", "move_over_0.5_Å": "2 In and 4 O", "bonds_broken": "7 In–O", "bonds_made": "8 In–O"}, "over_the_lowest_eV": {"r²SCAN": 0.12, "HSE06": 0.04, "DD-PBE0": 0.05, "HISS": 0.0, "HSE06, relaxed": 0.02}, "share_of_the_defect's_time_in_r²SCAN": {"100 °C": "1%", "400 °C": "3%"}}], "lowest_way_across_in_r²SCAN": {"steps": 18, "sites": "O 81 (In3), O 97 (In3), O 94 (In3), O 126 (In3), O 120 (In3), O 128 (In4), O 154 (In3), O 81 (In3)"}, "limiting_steps": [{"step": "the proton moves to another O", "top": "a saddle", "sites": ["In3", "In3"], "H_moves_Å": 1.58, "film's_change": {"furthest_move": "In by 0.63 Å", "move_over_0.5_Å": "1 In and 1 O", "bonds_made": "2 In–O"}, "hydrogen": [{"nearest_O_Å": 1.169, "next_O_Å": 1.29, "between_those_O_Å": 2.35, "nearest_O's_metals": "In at 2.10 Å (5 O), In at 2.16 Å (6 O), In at 2.18 Å (5 O)", "Bader_charge_e": 0.61}], "atoms_within_3.5_Å_of_the_moving_H_xyz": "H 0.00 0.00 0.00; O 1.05 0.50 0.10; O -1.24 0.06 0.36; In -0.01 0.99 1.91; In 0.80 1.81 -1.63; O 0.76 -0.15 -2.58; In -2.51 -1.41 -0.31; O -0.86 2.73 0.73; In -2.23 1.87 -0.68; O -1.06 -2.23 -1.80; In 2.95 0.36 0.98; O 0.76 -0.69 3.05; O -2.76 0.14 -1.87; In -1.21 -0.61 -3.19", "imaginary_wavenumber_cm⁻¹": 999, "over_the_lowest_site_eV": {"r²SCAN": 1.21, "HSE06": 1.19, "DD-PBE0": 1.2, "HISS": 1.3, "HSE06, relaxed": 1.19}, "prefactor_from_r²SCAN's_lowest_site_THz": {"100 °C": 80.0, "200 °C": 31.0, "300 °C": 18.0, "400 °C": 13.0}, "share_of_the_network's_resistance_in_r²SCAN": {"100 °C": "23%", "400 °C": "20%"}, "sets_the_barrier_in": ["r²SCAN", "HSE06", "DD-PBE0", "HSE06, relaxed"]}, {"step": "the proton moves to another O", "top": "a saddle", "sites": ["In3", "In3"], "H_moves_Å": 1.32, "film's_change": {"furthest_move": "O by 0.72 Å", "move_over_0.5_Å": "2 O and 1 In", "bonds_made": "2 In–O"}, "hydrogen": [{"nearest_O_Å": 1.235, "next_O_Å": 1.24, "between_those_O_Å": 2.39, "nearest_O's_metals": "In at 2.12 Å (6 O), In at 2.14 Å (5 O), In at 2.24 Å (6 O)", "Bader_charge_e": 0.6}], "atoms_within_3.5_Å_of_the_moving_H_xyz": "H 0.00 0.00 0.00; O 0.40 0.64 0.98; O 0.18 -0.47 -1.13; In 2.11 0.22 -0.22; O -1.74 1.53 -0.86; O 1.19 2.02 -1.27; In -0.25 2.67 0.28; In -2.80 -0.19 -0.18; O -2.18 -0.56 1.73; In -0.26 1.21 -2.63; In -0.63 0.44 2.84; In -0.52 -2.07 -2.24; O 2.78 -1.38 1.06; O -2.36 -2.05 -1.16", "imaginary_wavenumber_cm⁻¹": 1147, "over_the_lowest_site_eV": {"r²SCAN": 1.23, "HSE06": 1.27, "DD-PBE0": 1.28, "HISS": 1.43, "HSE06, relaxed": 1.26}, "prefactor_from_r²SCAN's_lowest_site_THz": {"100 °C": 370.0, "200 °C": 120.0, "300 °C": 65.0, "400 °C": 43.0}, "share_of_the_network's_resistance_in_r²SCAN": {"100 °C": "12%", "400 °C": "12%"}}, {"step": "the proton moves to another O", "top": "a saddle", "sites": ["In3", "In4"], "H_moves_Å": 1.89, "film's_change": {"furthest_move": "In by 0.43 Å", "bonds_broken": "1 In–O", "bonds_made": "1 In–O"}, "hydrogen": [{"nearest_O_Å": 1.201, "next_O_Å": 1.28, "between_those_O_Å": 2.41, "nearest_O's_metals": "In at 2.14 Å (5 O), In at 2.16 Å (6 O), In at 2.22 Å (6 O)", "Bader_charge_e": 0.59}], "atoms_within_3.5_Å_of_the_moving_H_xyz": "H 0.00 0.00 0.00; O 0.00 -1.18 -0.22; O -0.07 1.00 0.80; In -0.20 -1.00 1.90; O -2.46 -0.01 -0.89; In -2.23 1.38 0.62; O 2.53 -0.43 0.92; In 1.86 1.88 0.85; O 0.94 2.12 -1.62; In 1.96 -2.02 -0.57; In -1.80 -1.92 -1.28; In 0.92 0.36 -2.84; O -2.13 -0.17 2.14; O -0.48 -1.12 -2.97; O 2.66 -0.50 -2.03", "imaginary_wavenumber_cm⁻¹": 1116, "over_the_lowest_site_eV": {"r²SCAN": 1.25, "HSE06": 1.11, "DD-PBE0": 1.13, "HISS": 1.11, "HSE06, relaxed": 1.09}, "prefactor_from_r²SCAN's_lowest_site_THz": {"100 °C": 290.0, "200 °C": 120.0, "300 °C": 69.0, "400 °C": 49.0}, "share_of_the_network's_resistance_in_r²SCAN": {"100 °C": "4%", "400 °C": "12%"}}, {"step": "the proton moves to another O", "top": "a saddle", "sites": ["In4", "In3"], "H_moves_Å": 1.27, "film's_change": {"furthest_move": "O by 0.55 Å", "move_over_0.5_Å": "1 O", "bonds_broken": "1 In–O"}, "hydrogen": [{"nearest_O_Å": 1.17, "next_O_Å": 1.3, "between_those_O_Å": 2.47, "nearest_O's_metals": "In at 2.08 Å (5 O), In at 2.11 Å (5 O), In at 2.33 Å (5 O)", "Bader_charge_e": 0.61}], "atoms_within_3.5_Å_of_the_moving_H_xyz": "H 0.00 0.00 0.00; O -0.90 0.37 -0.66; O 0.88 -0.48 0.83; In -2.15 -1.20 -0.02; In 0.05 0.47 -2.51; In 0.78 1.44 2.01; O 2.03 -0.16 -1.81; O -0.95 2.34 1.28; O 0.52 2.43 -1.69; In 0.89 -2.62 1.20; In 2.98 -0.26 0.35; O -1.19 -2.40 1.49; In -1.42 2.63 -0.77; O -1.40 -2.25 -1.62; O 2.47 1.82 0.71; O -2.96 -0.06 1.55", "imaginary_wavenumber_cm⁻¹": 786, "over_the_lowest_site_eV": {"r²SCAN": 1.17, "HSE06": 1.12, "DD-PBE0": 1.13, "HISS": 1.23, "HSE06, relaxed": 1.08}, "prefactor_from_r²SCAN's_lowest_site_THz": {"100 °C": 720.0, "200 °C": 380.0, "300 °C": 250.0, "400 °C": 190.0}, "share_of_the_network's_resistance_in_r²SCAN": {"100 °C": "8%", "400 °C": "3%"}, "sets_the_barrier_in": ["HISS"]}], "long-range_barrier_eV": {"r²SCAN": 1.21, "HSE06": 1.19, "DD-PBE0": 1.2, "HISS": 1.23, "HSE06, relaxed": 1.19}, "its_range_across_methods": {"eV": 0.04, "percent_of_their_mean": 3}, "that_barrier_plus_the_lowest_site's_formation_energy_eV": {"r²SCAN": -0.61, "HSE06": -0.41, "DD-PBE0": -0.14, "HISS": 0.04, "HSE06, relaxed": -0.35}, "level_(+1/−1)_between_the_lowest_forms,_with_H⁻_alone_at_−1,_from_the_conduction_edge_eV": {"r²SCAN": 1.65, "HSE06": 1.48, "DD-PBE0": 1.21, "HISS": 1.07, "HSE06, relaxed": 1.43}, "that_level_with_the_lower_of_H⁻_and_a_hydroxyl_beside_two_trapped_electrons_eV": {"r²SCAN": 1.18, "HSE06": 1.05, "DD-PBE0": 0.78, "HISS": 0.81, "HSE06, relaxed": 0.99}, "methods_agree_on_that_one's_sign": true, "note_on_it": "In r²SCAN it rests on a shallow trap, whose electrons the band may take in a larger cell.", "diffusivity": {"100 °C": {"log10_of_D_in_cm²/s": {"r²SCAN": -17.0, "HSE06": -16.6, "DD-PBE0": -16.8, "HISS": -16.8, "HSE06, relaxed": -16.4}, "range_in_decades": 0.6, "log10_of_D_at_the_edge": "the same", "proton's_over_deuteron's_in_r²SCAN": 3.2}, "200 °C": {"log10_of_D_in_cm²/s": {"r²SCAN": -13.8, "HSE06": -13.6, "DD-PBE0": -13.7, "HISS": -13.8, "HSE06, relaxed": -13.4}, "range_in_decades": 0.4, "log10_of_D_at_the_edge": "the same", "proton's_over_deuteron's_in_r²SCAN": 2.5}, "300 °C": {"log10_of_D_in_cm²/s": {"r²SCAN": -11.8, "HSE06": -11.6, "DD-PBE0": -11.7, "HISS": -11.8, "HSE06, relaxed": -11.4}, "range_in_decades": 0.4, "log10_of_D_at_the_edge": "the same", "proton's_over_deuteron's_in_r²SCAN": 2.1}, "400 °C": {"log10_of_D_in_cm²/s": {"r²SCAN": -10.4, "HSE06": -10.2, "DD-PBE0": -10.3, "HISS": -10.3, "HSE06, relaxed": -10.0}, "range_in_decades": 0.3, "log10_of_D_at_the_edge": "the same", "proton's_over_deuteron's_in_r²SCAN": 1.8}}, "Arrhenius_fit_of_D": {"activation_energy_eV": {"r²SCAN": 1.11, "HSE06": 1.06, "DD-PBE0": 1.07, "HISS": 1.08, "HSE06, relaxed": 1.07}, "log10_of_D0_in_cm²/s": {"r²SCAN": -2.1, "HSE06": -2.3, "DD-PBE0": -2.2, "HISS": -2.3, "HSE06, relaxed": -2.0}}, "notes": ["The defect was undone at 62 minima of charge +1, and the film gained under 0.05 eV at each.", "The last stage ended with some hops still worth trying."], "run_times": ["rough r²SCAN relaxations of a search, in our DFT code, 67 runs (180 atoms): 7 to 20 s each on one H200.", "rough r²SCAN searches for saddles, from guesses or nudged elastic bands, with their descents, in our DFT code, 120 runs (181 atoms): 27 to 117 s each on one H200.", "rough r²SCAN nudged elastic bands with twice the images, and their saddles and descents, in our DFT code, 2 runs (181 atoms): 37 to 45 s each on one H200.", "rough r²SCAN relaxations of a search, in our DFT code (180 atoms): 9 s on one H100.", "rough r²SCAN searches for saddles, from guesses or nudged elastic bands, with their descents, in our DFT code, 21 runs (181 atoms): 101 to 2,684 s each on 8 vCPUs (AMD EPYC, Intel Xeon).", "r²SCAN relaxation and single point, in our DFT code, 7 runs (181 atoms): 12 to 23 s each on one H200.", "single points in HSE06, DD-PBE0, HISS, with the search for lower states, in our DFT code, 18 runs (181 atoms): 39 to 52 s each on one H200.", "HSE06 relaxation and single point, in our DFT code, 6 runs (181 atoms): 20 to 30 s each on one H200.", "the whole cell's rough r²SCAN force constants, by finite differences, in our DFT code, 17 runs (181 atoms): 138 to 170 s each on one H200.", "the whole cell's rough r²SCAN force constants, by finite differences, in our DFT code, 9 runs (181 atoms): 153 to 179 s each on one H100.", "HSE06 relaxation and single point, in our DFT code (181 atoms): 28 s on one H100.", "r²SCAN saddle search and single point, in our DFT code, 9 runs (181 atoms): 13 to 24 s each on one H200.", "HSE06 saddle search and single point, in our DFT code, 11 runs (181 atoms): 29 to 45 s each on one H200.", "r²SCAN saddle search and single point, in our DFT code, 2 runs (181 atoms): 15 to 16 s each on one H100.", "the molecule H₂ in each method, in our DFT code (2 atoms): 69 s on one H200.", "r²SCAN saddle search and single point, in our DFT code, 8 runs (181 atoms): 235 to 518 s each on 8 vCPUs (AMD EPYC, Intel Xeon).", "single points in HSE06, DD-PBE0, HISS, with the search for lower states, in our DFT code, 8 runs (181 atoms): 44 to 72 s each on one H100.", "HSE06 saddle search and single point, in our DFT code, 8 runs (181 atoms): 32 to 36 s each on one H100."]}